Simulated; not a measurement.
{"reaction": "SnMe3(O2CH) → SnMe3 + O2CH", "what": "Loss of O2CH from (formato)trimethyltin as a radical, in the gas", "ligands": {"Me": "methyl", "O2CH": "formato"}, "about": "Each species is calculated as one uncharged molecule in vacuum, in its lowest form found, whatever its form in a real solid, liquid or vapour. Molecules are chosen to fill series, and some have never been made.", "series": ["Loss of O2CH from MMe3(O2CH) as a radical, in the gas", "Loss of X from SnMe3X as a radical, in the gas"], "method": {"program": "The DFT code, in Gaussian basis sets, with all electrons and scalar relativity (X2C).", "structures": "Shapes, conformers and spins were searched with the learned potential OrbMol-v2. The lowest few of each spin were then relaxed in PBE0-D3(BJ), which also gave the harmonic vibrations. That used x2c-TZVPPall on C and H, and the energies' basis on other atoms.", "energies": "Single points on those structures, each with a search for lower electronic states, in x2c-TZVPPall (quadruple zeta from K on) with added diffuse functions, and with no counterpoise correction. Open shells are unrestricted, and so is a singlet where that lowers it. Each species has the spin that is lowest in ωB97M-V, which is the main method. ωB97M(2) is a double hybrid.", "CCSD(T)": "On restricted Hartree–Fock orbitals, in x2c-TZVPPall, plus MP2's change on going to x2c-QZVPPall with added diffuse functions. Hf to Hg instead have cc-pwCVTZ-PP and cc-pwCVQZ-PP, with core potentials. The valence is correlated, with any shells just under it, and the rest is frozen. It isn't extrapolated to a complete basis. Where CCSD(T)'s reference wasn't Hartree–Fock's lowest determinant, both runs of MP2 kept that reference, by maximum overlap. ", "thermal_terms": "An ideal gas at 1 bar, of rigid rotors with PBE0-D3(BJ)'s unscaled harmonic vibrations. The entropy of modes under about 100 cm⁻¹ is damped by Grimme's formula. Only one conformer counts, so entropies and free energies of floppy molecules are rough. All the methods share these terms, and the spin–orbit shift.", "charges_and_bond_orders": "Intrinsic charges and spin populations come from the DFT code's own form of intrinsic atomic orbitals, and bond orders are Wiberg–Mayer indices in similar orbitals.", "spin_orbit_coupling": "Its shift is that of self-consistent two-component PBE0, in a triple-zeta basis with spin–orbit core potentials on heavy atoms. A light degenerate radical has its first-order lowering instead, and a free F, Cl or Br atom has its hydride's shift plus that lowering (an atom's from the DFT code's built-in PBE atom)."}, "check_against_measurements": "This reaction counts as unchecked, as the check had too few cases like it. On 36 measured main-group bond enthalpies (nearly all to H, halogens or alkyls, and none of them to Ga or In), ωB97M-V is off by a mean of 10 kJ/mol (3.1%), and passes the marks that were set beforehand.", "check_of_the_search": "Of 139 random reactions that were searched again, with 2.5 times the effort and other random starts, 0 of 263 species and 2 of 32 saddles came out over 4 kJ/mol lower. The largest fall in a barrier was 41 kJ/mol (13%). The reaction enthalpies moved by a mean of 0.1 kJ/mol (0.04%). That leaves out 1 whose repeat hadn't ended.", "doubts": ["Some of these results are doubtful; see the notes after them."], "products_less_reactants": {"enthalpy_at_298_K_kJ_per_mol": {"ωB97M-V": 418.1, "PBE0-D3(BJ)": 389.9, "r²SCAN-D4": 371.2, "ωB97M(2)": 419.6, "CCSD(T)": 421.5}, "agreement": "The 5 values agree on its sign. They span 50 kJ/mol, or 12% of ωB97M-V's.", "its_parts_kJ_per_mol": {"ωB97M-V electronic energy": 439.0, "spin–orbit shift": -0.4, "PBE0-D3(BJ) zero-point energy": -22.3, "heating to 298 K": 1.7}, "PBE0-D3(BJ)_entropy_at_298_K_J_per_mol_K": 170, "ωB97M-V_Gibbs_energy_at_1_bar_kJ_per_mol": {"298 K": 367, "500 K": 331, "700 K": 295}, "D3(BJ)_dispersion's_part_of_PBE0's_value_kJ_per_mol": 9.2}, "the_broken_bond_in_PBE0-D3(BJ)": {"ligand": "O2CH", "binds": "by 1 of its 2 possible donor atoms", "distances_Å": {"Sn–O": [2.074, 2.865]}, "sum_of_those_bonds'_orders": 0.6, "relaxed_force_constant_N_per_m": 178, "ligand's_intrinsic_charge_e": -0.56, "ligand's_Bader_charge_e": -0.73, "electronic_energy_to_part_the_unrelaxed_fragments_kJ_per_mol": 436, "their_relaxation_afterwards_kJ_per_mol": {"the rest": -13, "the ligand": -13}}, "ceilings_on_the_rate": {"method": "A rough ceiling, as no path was searched: the equilibrium constant, times the rate at which the two products would rejoin if every collision of hard spheres 5 Å across did so, and at most kT/h. A barrier to rejoining, a change of spin or the need to line up makes the real rate lower, perhaps by powers of ten. It's the forward rate alone, in the high-pressure limit, so a small molecule at a reactor's pressure can be far slower, and a surface far faster. The rates aren't checked against measurements, and an error of 10 kJ/mol changes one 8-fold at 300 °C. The methods share their entropies, whose error can be tenfold too, and isn't in the spread.", "200 °C": {"log10_of_the_rate_per_s": {"ωB97M-V": -27.3, "PBE0-D3(BJ)": -24.2, "r²SCAN-D4": -22.1, "ωB97M(2)": -27.4, "CCSD(T)": -27.7}, "spread_across_methods_in_powers_of_ten": 5.5, "in_ωB97M-V": {"set_by": "the products' parting", "ΔH_kJ_per_mol": 418, "log10_of_the_prefactor_of_exp(−ΔH/RT)_per_s": 18.8}}, "300 °C": {"log10_of_the_rate_per_s": {"ωB97M-V": -19.2, "PBE0-D3(BJ)": -16.6, "r²SCAN-D4": -14.9, "ωB97M(2)": -19.3, "CCSD(T)": -19.5}, "spread_across_methods_in_powers_of_ten": 4.6, "in_ωB97M-V": {"set_by": "the products' parting", "ΔH_kJ_per_mol": 417, "log10_of_the_prefactor_of_exp(−ΔH/RT)_per_s": 18.8}}, "400 °C": {"log10_of_the_rate_per_s": {"ωB97M-V": -13.5, "PBE0-D3(BJ)": -11.3, "r²SCAN-D4": -9.9, "ωB97M(2)": -13.6, "CCSD(T)": -13.8}, "spread_across_methods_in_powers_of_ten": 3.9, "in_ωB97M-V": {"set_by": "the products' parting", "ΔH_kJ_per_mol": 416, "log10_of_the_prefactor_of_exp(−ΔH/RT)_per_s": 18.8}}}, "species": [{"species": "SnMe3(O2CH)", "name": "(formato)trimethyltin", "formula": "C4H10O2Sn", "spin": "singlet", "starts_relaxed": {"by the learned potential": 32, "by DFT, until clearly higher": 1}, "in_PBE0-D3(BJ)": {"bonds_to_the_centre": [{"ligand": "Me", "count": 3, "distances_Å": {"Sn–C": 2.129}, "bond_order": 0.89, "relaxed_force_constant_N_per_m": 223, "ligand's_intrinsic_charge_e": -0.26}, {"ligand": "O2CH", "count": 1, "binds": "by 1 of its 2 possible donor atoms", "distances_Å": {"Sn–O": [2.074, 2.865]}, "sum_of_those_bonds'_orders": 0.6, "relaxed_force_constant_N_per_m": 178, "ligand's_intrinsic_charge_e": -0.56}], "angles_degrees": {"C–Sn–C": [113, 118], "C–Sn–O": [97, 107]}, "centre's_charge_e": {"intrinsic": 1.36, "Bader": 1.79}, "dipole_moment_D": 2.38, "highest_filled_level_eV": -7.83, "orbital_gap_eV": 7.36, "zero_point_energy_kJ_per_mol": 345.9, "entropy_at_298_K_J_per_mol_K": 450, "strongest_harmonic_infrared_bands_[cm⁻¹,km/mol]": [[791, 139], [796, 40], [1298, 246], [1740, 313], [3020, 88]], "atoms_Å": "Sn 0.000 0.000 0.000; C 0.314 -1.596 -1.374; H -0.370 -2.417 -1.160; H 0.156 -1.235 -2.387; H 1.338 -1.955 -1.276; C -1.655 1.291 -0.354; H -1.705 1.527 -1.415; H -1.521 2.212 0.213; H -2.581 0.813 -0.035; C 0.147 -0.620 2.039; H 0.132 0.252 2.692; H 1.078 -1.163 2.195; H -0.689 -1.270 2.300; O 1.134 1.526 -2.143; C 1.875 1.701 -1.198; O 1.709 1.174 -0.023; H 2.771 2.338 -1.267"}}, {"species": "SnMe3", "name": "trimethyltin", "formula": "C3H9Sn", "spin": "doublet", "⟨S²⟩_in_ωB97M-V": 0.752, "starts_relaxed": {"by the learned potential": 16, "by DFT, until clearly higher": 1}, "in_PBE0-D3(BJ)": {"bonds_to_the_centre": [{"ligand": "Me", "count": 3, "distances_Å": {"Sn–C": 2.164}, "bond_order": 0.91, "relaxed_force_constant_N_per_m": 194, "ligand's_intrinsic_charge_e": -0.28}], "angles_degrees": {"C–Sn–C": [108]}, "centre's_charge_e": {"intrinsic": 0.84, "Bader": 1.14}, "centre's_intrinsic_spin_population": 0.81, "dipole_moment_D": 0.38, "highest_filled_level_eV": -5.3, "orbital_gap_eV": 2.93, "zero_point_energy_kJ_per_mol": 280.2, "entropy_at_298_K_J_per_mol_K": 373, "strongest_harmonic_infrared_bands_[cm⁻¹,km/mol]": [[513, 70], [776, 134], [3052, 39], [3145, 23], [3166, 16]], "atoms_Å": "Sn 0.000 0.000 0.000; C 1.465 -0.328 1.559; H 2.473 -0.183 1.174; H 1.284 0.391 2.361; H 1.377 -1.337 1.961; C -1.965 -0.223 0.880; H -2.063 0.494 1.698; H -2.096 -1.230 1.273; H -2.740 -0.026 0.140; C 0.196 2.050 -0.667; H -0.552 2.279 -1.426; H 0.046 2.709 0.191; H 1.188 2.225 -1.080"}}, {"species": "O2CH", "name": "the neutral radical of the formato ligand", "formula": "CHO2", "smiles": "[O]C=O", "spin": "doublet", "⟨S²⟩_in_ωB97M-V": 0.756}], "notes_on_the_results": {"doubts": ["CCSD(T) is unsure for O2CH, whose T1 diagnostic is 0.050.", "The DFT code warned of O2CH in CCSD(T) (other roots, reference not lowest), so that method's value is less sure."]}, "run_times": ["search over shapes, conformers and spins, with the learned potential OrbMol-v2, 3 runs (4 to 17 atoms): 10 to 164 s each on 4 vCPUs (AMD EPYC).", "PBE0-D3(BJ) relaxations and vibrations, in the DFT code (17 atoms): 229 s on 8 vCPUs (AMD EPYC).", "single points in four functionals, with PBE0's charges and bond orders, in the DFT code (17 atoms): 109 s on 8 vCPUs (AMD EPYC).", "PBE0-D3(BJ) relaxations and vibrations, in the DFT code, 2 runs (4 to 13 atoms): 54 to 248 s each on 4 vCPUs (AMD EPYC).", "single points in four functionals, with PBE0's charges and bond orders, in the DFT code, 2 runs (4 to 13 atoms): 21 to 102 s each on 4 vCPUs (AMD EPYC).", "PBE0 single points without and with spin–orbit coupling, in the DFT code, 3 runs (4 to 17 atoms): 17 to 35 s each on 4 vCPUs (AMD EPYC).", "CCSD(T) in a triple-zeta basis, and MP2 in a quadruple-zeta one, in the DFT code, 2 runs (13 to 17 atoms): 183 to 225 s each on 16 vCPUs (AMD EPYC).", "CCSD(T) in a triple-zeta basis, and MP2 in a quadruple-zeta one, in the DFT code, 2 runs (4 atoms): 28 to 47 s each on 4 vCPUs (AMD EPYC, Intel Xeon).", "PBE0-D3(BJ) single points of the two unrelaxed fragments, in the DFT code (13 atoms): 10 s on 4 vCPUs (AMD EPYC)."]}